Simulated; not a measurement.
{"formula": "Hf2Ru3Sb2", "space_group": "R3m", "property": "surface energy and band edges", "of": {"face": "(0 1 -1 5)", "terminations": ["Ru, with Hf at 0.29 Å and Ru at 0.75 Å beneath it as cut", "Sb, with Ru at 0.48 Å beneath it as cut"]}, "method": {"name": "r²SCAN on a slab, with HSE06 for the band edges that are marked so", "program": "dft", "known_error": "In our tests on ten faces, ionisation energies were on average 0.4 eV off in HSE06 and 0.8 in r²SCAN, and up to 1.1 and 1.7 too low (MgO), and seven faces' affinities 0.3 and 0.4 eV off on average, and up to 0.9 and 1.2; the surface energy is untested."}, "notes": ["The band edges given are the crystal's own.", "The surface stress is rough: in our test on one face of a metal, it went from 0.8 to 1.9 N/m with the mesh and the thickness.", "The slab's two sides differ, so its energy and stress are their means, and any pair of numbers is in the order of the terminations.", "The slab is bare and stoichiometric. A learned potential (PET-OMat) chose its cut and starting positions, from which r²SCAN relaxed it, with its middle held. A reconstruction may have been missed.", "The values leave out spin–orbit coupling."], "caution": "Some of these results are doubtful; see the notes after them.", "values": {"mean_surface_energy_J_per_m2": 2.07, "ionisation_energy_eV": [3.89, 4.12], "electron_affinity_eV": [3.17, 3.41], "ionisation_energy_hse06_eV": [3.82, 4.19], "electron_affinity_hse06_eV": [2.73, 3.1], "work_function_eV": [4.0, 4.23], "mean_tensile_surface_stress_averaged_over_directions_N_per_m": 1.6, "outer_atoms_move_out_from_slab_middle_A": [{"Ru": -0.2}, {"Sb": -0.01}]}, "structure": {"cell": {"a": 4.481, "c": 21.853}, "sites": [["Hf", "3a", 0, 0, 0], ["Hf", "3a", 0, 0, 0.4928], ["Ru", "3a", 0, 0, 0.1245], ["Ru", "3a", 0, 0, 0.6189], ["Ru", "3a", 0, 0, 0.8731], ["Sb", "3a", 0, 0, 0.2517], ["Sb", "3a", 0, 0, 0.7433]], "relaxed_in": "r²SCAN", "starting_structure": "a calculated one from the Open Quantum Materials Database", "slab": {"atoms": 42, "thickness_A": 17.4, "surface_cell": {"a": 4.48, "b": 10.0, "gamma": 77.0}}}, "ground_state": {"method": "r²SCAN", "program": "dft", "energy_above_hull_meV_per_atom": 0, "magnetic_order": "none"}, "notes_on_the_results": {"notes": ["The slab has no gap, because its faces have states of their own or charge passes between them. Moments or a larger reconstruction could open a gap and lower the energy.", "In the slab's middle the Fermi level lies 0.1 eV under the crystal's gap. In a thick crystal, charge would pass between the face and the inside and bend the bands, so the ionisation energy and the affinity may be too low by about as much.", "The band edges in HSE06 rest on its gap for the crystal, of 1.09 eV. In our tests on eight semiconductors of Ru or Ir, HSE06's gaps were 0.3 eV wider than measured on average, and r²SCAN's were the nearer in six.", "HSE06 was run on a mesh that is coarse for a slab with no gap, so its band edges are less sure.", "The cut breaks 16.0 Hf–Sb (3.08 to 3.28 Å), 13.7 Ru–Sb (2.69 to 2.84 Å) and 9.2 Hf–Ru (2.70 to 2.79 Å) bonds per nm², besides 6.9 Ru–Ru (3.11 to 3.15 Å) contacts, for the two new faces together.", "Another cut of this face gives 1.92 J/m², as the mean of its two sides.", "The remaining notes are on the crystal's structure and ground state.", "Without spin–orbit coupling, a narrow gap in r²SCAN of a compound of Sb, Te, Hg or Tl can be too wide as well as too narrow."]}, "run_times": {"this_property": ["The learned potential PET-OMat, first guess at the structure, which DFT may not use (7 atoms): 12 s on 4 vCPUs (AMD EPYC).", "The learned potential PET-OMat, screening and relaxations of candidate slabs, 4 runs (at most 128 atoms): from 38 s (1 face) to 2.0 min (14 faces) on 16 vCPUs, summing to 4.8 min.", "r²SCAN single point, 11 runs: from 17 s (7 atoms, 245 k-points) to 2.9 min (7 atoms, 1,794 k-points) on 4 vCPUs, summing to 14 min.", "r²SCAN single point, 26 runs: from 18 s (28 atoms, 15 k-points, cell with vacuum) to 5.3 min (42 atoms, 78 k-points, cell with vacuum) on 16 vCPUs, summing to 56 min.", "r²SCAN relaxation in a fixed cell, 15 runs (cell with vacuum): from 23 s (28 atoms, 15 k-points, 6 steps) to 6.8 min (84 atoms, 25 k-points, 5 steps) on 16 vCPUs, summing to 37 min.", "HSE06 single point with band energies (7 atoms, 108 k-points, bands at 5 k-points): 21 s on 16 vCPUs (AMD EPYC).", "r²SCAN single point with band energies, 2 runs (7 atoms, bands at 1 k-point): 7 s (108 k-points) and 10 s (196 k-points) on 4 vCPUs (AMD EPYC).", "HSE06 single point, 5 runs (cell with vacuum): from 2.4 min (28 atoms, 15 k-points) to 9.1 min (56 atoms, 9 k-points) on 16 vCPUs, summing to 21 min.", "Together these used 33 vCPU-hours.", "These runs were for 6 cuts of its faces together."]}}